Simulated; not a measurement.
{"formula": "Ce2Zn6Ge3", "space_group": "P-62m", "property": "plasma frequency and Fermi velocity", "method": {"name": "r²SCAN", "program": "The DFT code and BoltzTraP2 26.3.1", "known_error": "In our tests on 28 metals, its plasma frequencies missed the measured ones by 13% in the median and were mostly too high, most of all in the magnets Fe and FeSn, at 1.7 and 2.6 times the measured."}, "notes": ["BoltzTraP2 interpolated the bands from 231 irreducible k-points. The sums over the Fermi surface are at 300 K, without spin–orbit coupling, averaged over magnetic domains. The plasma frequency is Drude's, unscreened. All electrons are taken to have one mean free path λ, which isn't calculated. Correlations that make electrons heavier are left out.", "These are the figures of the magnetic order that is given, and can change much with that order.", "Where Ce's 4f states lie at the Fermi level, their correlation can make the real velocity and plasma frequency far lower.", "The remaining notes are on the crystal's structure and ground state.", "r²SCAN leaves the 4f electron of trivalent Ce at the Fermi level, which can make an insulator a metal. A partly filled 4f shell has several states in r²SCAN, and a calculation can end in one that is up to 0.1 eV per atom above the lowest.", "r²SCAN can give a metal moments that are too large, or that the real one lacks, and can choose the wrong order."], "caution": "Some of these results are doubtful; see the notes after them.", "structure": {"cell": {"a": 7.628, "c": 4.102}, "sites": [["Ce", "2c", "1/3", "2/3", 0], ["Zn", "3f", 0.1884, 0, 0], ["Zn", "3g", 0.7127, 0, 0.5], ["Ge", "3g", 0.3802, 0, 0.5]], "relaxed_in": "r²SCAN", "starting_structure": "a measured one from the Crystallography Open Database"}, "values": {"plasma_frequency_eV": 1.48, "rms_fermi_velocity_1e5_m_per_s": 3.25, "resistivity_times_mean_free_path_1e-16_ohm_m2": 75.6, "lowest_plasma_frequency_eV": 1.43, "highest_plasma_frequency_eV": 1.58, "resistivity_times_mean_free_path_along_best_axis_1e-16_ohm_m2": 64.4, "resistivity_times_mean_free_path_along_worst_axis_1e-16_ohm_m2": 82.8}, "ground_state": {"method": "r²SCAN", "program": "dft", "energy_above_hull_meV_per_atom": 0, "magnetic_order": "antiferromagnetic", "kind_of_order_is_decided_in_this_method": false}, "notes_on_the_results": {"notes": ["The plasma frequency is 1.43 eV in the ab plane and 1.58 along c, with a root mean square of 1.48. On their own k-mesh, these sums have 0.15 states per eV and atom at the Fermi level.", "The resistivity times λ is 82.8 × 10⁻¹⁶ Ω m² in the ab plane and 64.4 along c, with a harmonic mean of 75.6.", "In this method it has few carriers, whose number rests on a slight overlap of the bands, so these figures are only rough.", "The remaining notes are on the crystal's structure and ground state.", "The magnetic order is undecided, since the states that were compared may fill their orbitals differently.", "In its magnetic order, a distortion strains the crystal by up to 0.2%, which is averaged out in the structure that is given."]}, "run_times": {"this_property": ["r²SCAN single point with band energies, 5 runs (22 atoms, 240 k-points, spin-polarised): from 6.4 min (bands at 38 k-points) to 20 min (bands at 320 k-points) on 16 vCPUs (AMD EPYC), summing to 63 min.", "BoltzTraP2, band interpolation and Boltzmann transport, 3 runs (22 atoms): from 3 s (18 bands, 38 irreducible k-points) to 4 s (18 bands, 231 irreducible k-points) on 4 vCPUs (AMD EPYC), summing to 10 s.", "Together these used 17 vCPU-hours."]}}